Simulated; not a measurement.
{"formula": "YAlTe3", "space_group": "Ama2", "property": "band gap under pressure", "method": {"name": "r²SCAN+rVV10, from cells of slightly less and more volume with the shape and atoms relaxed, at 0 K", "program": "dft", "known_error": "In our tests of r²SCAN on nine mostly stiff crystals without moments, the gap's dE/d ln V was on average 1.0 eV from the measured one and its dE/dP 7 meV per GPa, though a soft crystal's error per GPa can be many times that."}, "notes": ["Its molecules, chains or layers are only weakly bound to one another, so the modulus, and any slope per GPa, is rough.", "The slopes leave out spin–orbit coupling, which can change them.", "The remaining notes are on the crystal's structure and ground state.", "The gap in r²SCAN+rVV10 is typically 20 to 30% too narrow, by our tests.", "With spin–orbit coupling a gap in r²SCAN+rVV10 is usually too narrow, so it needn't be nearer the real one than the gap without."], "caution": "Some of these results are doubtful; see the notes after them.", "structure": {"cell": {"a": 4.271, "b": 23.837, "c": 7.096}, "sites": [["Y", "4b", 0.25, 0.1685, 0], ["Al", "4b", 0.25, 0.3772, 0.0767], ["Te", "4b", 0.25, 0.0705, 0.7181], ["Te", "4b", 0.25, 0.2771, 0.24], ["Te", "4b", 0.25, 0.393, 0.7169]], "relaxed_in": "r²SCAN+rVV10", "starting_structure": "a calculated one from the Alexandria database"}, "values": {"gap_slope_with_pressure_meV_per_GPa": -45.1, "gap_slope_with_log_volume_eV": 0.72, "least_direct_gap_slope_with_log_volume_eV": 0.81, "hydrostatic_bulk_modulus_GPa": 15.9}, "ground_state": {"method": "r²SCAN+rVV10", "program": "dft", "energy_above_hull_meV_per_atom": 38, "band_gap_eV": 1.3, "band_gap_with_spin_orbit_eV": 1.12, "magnetic_order": "none"}, "notes_on_the_results": {"notes": ["With 2% less and more volume (steps of 0.02 in ln V), and the shape and atoms relaxed, the pressure changes by +0.35 and −0.29 GPa, which is a bulk modulus of 15.9 GPa. Each 1% of volume changes a by 0.10%, b by 0.70% and c by 0.20%.", "The r²SCAN+rVV10 gap changes by −15 meV when squeezed and by +14 meV when stretched, so dE/d ln V is 0.72 eV and dE/dP is −45.1 meV per GPa.", "The least direct gap changes by −18 meV when squeezed and by +15 meV when stretched, so its dE/d ln V is 0.81 eV and its dE/dP is −51.3 meV per GPa.", "In this method a strain lowers the structure's energy, so it is mechanically unstable, and these results are for it with its symmetry kept.", "A slope of under 1 eV in the volume is within the method's error, so even its sign is unsure."]}, "run_times": {"this_property": ["r²SCAN+rVV10 relaxation in a fixed cell, 6 runs (10 atoms, 112 k-points): from 15 s (1 step) to 43 s (6 steps) on 16 vCPUs (AMD EPYC), summing to 2.9 min.", "r²SCAN+rVV10 single point with band energies, 3 runs (10 atoms, 32 k-points): from 19 s (bands at 23 k-points) to 22 s (bands at 30 k-points) on 4 vCPUs (AMD EPYC), summing to 62 s.", "Together these used 51 vCPU-minutes."]}}